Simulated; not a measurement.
{"formula": "Cr2PaNpO8", "space_group": "C2", "property": "magnetic ground state among collinear orders", "method": {"name": "r²SCAN+U (U = 1 eV on Cr and 1 eV on Np)", "program": "dft", "known_error": "On oxides and halides with a U in our tests, it told rightly whether a magnet has a net moment or is an antiferromagnet in 158 of 184, missed measured ordered moments by 0.3 μB on average, and gave an order to 10 of 11 that really have none."}, "notes": ["The moments are spins alone, and a site's is that within a sphere whose radius is about 0.4 of its atom's shortest bond.", "A label such as Cr1 counts that element's sites, in the structure's order.", "The values with spin–orbit coupling rest on a further run, with no atom moved and the spins started along c. All the others leave it out. A small change in an actinide's spin doesn't show that the coupling matters little.", "Few compounds of Pa have been made, so a missing competing phase is likelier than usual.", "The moments on neptunium are the spins alone, without the orbital moment, which opposes the spin and is usually as large or larger. The real moments on neptunium, and their order, may be quite different, or they may vanish.", "In our tests on oxides, the gap in r²SCAN with a U missed measured ones by 0.5 eV on average, and was about as often too wide as too narrow.", "With a U, an order of the d orbitals can distort a crystal far more than it really does."], "caution": "Some of these results are doubtful; see the notes after them.", "structure": {"cell": {"a": 6.667, "b": 10.859, "c": 4.937, "beta": 128.2}, "sites": [["Cr", "2a", 0, 0, 0], ["Cr", "2b", 0, 0.8368, 0.5], ["Pa", "2a", 0, 0.5601, 0], ["Np", "2b", 0, 0.284, 0.5], ["O", "4c", 0.1465, 0.717, 0.4034], ["O", "4c", 0.1591, 0.1266, 0.8976], ["O", "4c", 0.2232, 0.8885, 0.959], ["O", "4c", 0.244, 0.455, 0.5055]], "relaxed_in": "r²SCAN+U (U = 1 eV on Cr and 1 eV on Np)", "starting_structure": "a calculated one from the Alexandria database"}, "values": {"magnetic_order": "ferromagnetic", "kind_of_order_is_decided_in_this_method": true, "net_moment_μB_per_formula_unit": 8.0, "magnetisation_T": 0.66, "site_moments_μB": {"Cr1": 2.41, "Cr2": 1.79, "Pa": 0.06, "Np": 2.57, "O3": -0.05, "O1": -0.03}, "with_spin_orbit": {"sizes_of_spin_moments_μB": {"Cr": {"from": 1.8, "to": 2.41}, "Np": 2.42}, "net_spin_moment_μB_per_formula_unit": 7.86}, "without_it_on_the_same_k_points": {"sizes_of_spin_moments_μB": {"Cr": {"from": 1.79, "to": 2.41}, "Np": 2.57}, "net_spin_moment_μB_per_formula_unit": 8.0}, "list_of_orders": [{"order": "parallel spins", "energy_meV_per_magnetic_atom": 0}, {"order": "spins opposed in none of the Cr1–Cr2 pairs at 3.04 Å, none of the Cr2–Np pairs at 3.38 Å, none at 3.93 Å, all of the Cr1–Np pairs at 3.95 Å and all of the Cr2–Np pairs at 6.00 Å", "energy_meV_per_magnetic_atom": 2.9}, {"order": "spins opposed in all of the Cr1–Cr2 pairs at 3.04 Å, none of the Cr2–Np pairs at 3.38 Å, none at 3.93 Å, none of the Cr1–Np pairs at 3.95 Å and all of the Cr2–Np pairs at 6.00 Å", "energy_meV_per_magnetic_atom": 9.3}, {"order": "Cr opposed to Np (spins opposed in none of the Cr1–Cr2 pairs at 3.04 Å, all of the Cr2–Np pairs at 3.38 Å, all at 3.93 Å, all of the Cr1–Np pairs at 3.95 Å and all of the Cr2–Np pairs at 6.00 Å)", "energy_meV_per_magnetic_atom": 17.0}]}, "ground_state": {"method": "r²SCAN+U", "program": "dft", "energy_above_hull_meV_per_atom": 80}, "notes_on_the_results": {"notes": ["By their coarse meshes of k-points, the list's energies can be several meV off.", "The crystal's relaxation moved far from the starting structure.", "The crystal's relaxation began in space group I-4 with 12 atoms in the primitive cell, and didn't keep that symmetry.", "This is the lowest state found from 33 collinear starts. The list's distances and energies, per Cr or Np atom, are from rougher runs with fewer k-points, on the structure relaxed from parallel spins. With the full k-points, and relaxed only where that promised a gain, the best other state lies 3.0 meV per Cr or Np atom higher. The list leaves out further states, from +9.7 up.", "The electrons with a U may settle in several states, and this is the lowest that a search found in this cell. The orbitals with a U have less symmetry than the starting structure, and the atoms were free to follow."]}}